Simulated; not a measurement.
{"formula": "Tl2CdSnS4", "space_group": "I-42m", "property": "Bader charges", "method": {"name": "r²SCAN+rVV10, with Bader's analysis of the density", "program": "our DFT code", "known_error": "In our tests on over 100 crystals, our DFT code's and VASP's mean charges of an element differed by 0.01 e in the median, and by about 0.3 e at most, in perchlorates, where our DFT code's match a calculation with all the electrons."}, "notes": ["A Bader charge is not an oxidation state: in a salt it's usually smaller, and in an alloy it also counts how the atoms share the space.", "Our own script averages the atoms' charges, and gives any maximum of the density on a bond between two like atoms of a non-metal or metalloid to those atoms.", "The values leave out spin–orbit coupling.", "The remaining notes are on the crystal's structure and ground state.", "Without spin–orbit coupling, a narrow gap in r²SCAN+rVV10 of a compound of Sb, Te, Hg or Tl can be too wide as well as too narrow.", "With spin–orbit coupling a gap in r²SCAN+rVV10 is usually too narrow, so it needn't be nearer the real one than the gap without."], "structure": {"cell": {"a": 7.781, "c": 6.697}, "sites": [["Tl", "4c", 0, 0.5, 0], ["Cd", "2a", 0, 0, 0], ["Sn", "2b", 0, 0, 0.5], ["S", "8i", 0.1687, 0.1687, 0.2688]], "relaxed_in": "r²SCAN+rVV10", "starting_structure": "a calculated one, made by putting other elements into a structure from the Materials Project or the Crystallography Open Database and relaxing it with the learned potential PET-OMat"}, "values": {"mean_charges_e": {"Tl": 0.63, "Cd": 0.92, "Sn": 1.57, "S": -0.94}, "mean_basin_volumes_Å3": {"Tl": 26.8, "Cd": 19.1, "Sn": 17.4, "S": 28.1}}, "ground_state": {"method": "r²SCAN+rVV10", "program": "our DFT code", "energy_above_hull_meV_per_atom": 7, "magnetic_order": "none"}, "run_times": {"this_property": ["Our DFT code, r²SCAN+rVV10 single point with Bader charges (8 atoms, 192 k-points): 31 s on 4 vCPUs (Intel Xeon)."]}}